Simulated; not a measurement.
{"material": "amorphous Al₅₅Zr₂₉Si₁₆ oxynitride with 22% N", "family": "amorphous high-κ oxides", "design": {"base": "Al", "second": "Si", "second_percent": 16, "third": "Zr", "third_percent": 29, "fourth": null, "fourth_percent": 0, "nitrogen": 22}, "nominal_atomic_percent": {"Al": 21.53, "N": 13.39, "O": 47.46, "Si": 6.26, "Zr": 11.35}, "method": "One cell of this glass, which learned potentials quenched from the melt and DFT then relaxed. One cell's values scatter about the glass's. Springs kept the hot anions from pairing. So fast a quench leaves more disorder than a real glass has, and the composition may really crystallise or unmix. VASP then calculated the cells in r²SCAN+rVV10 at one k-point, without spin. A cell counts as relaxed if no force is over 0.15 eV/Å. A learned potential proposes how the ions follow a strain or a field, and directions in which it slides are pinned. That can leave one cell's modulus a fifth too high. The moduli are Voigt's averages, an upper bound. Neighbours are counted within 1.32 times the cation's usual distance to its three nearest anions, and their means are over the cations. The mean bond length averages each kind of bond's median. The formation energy is from the elements' crystals and molecules, whose runs had their own cutoff and k-meshes, with no correction. The electrons' responses are plain r²SCAN's. The spectrum is of independent electrons on a finer mesh, with the empty bands raised by HSE06's shift. Tauc's line is fitted where α is 30,000 to 200,000 per cm, and no gap is given where it ends well below the cells' lowest transitions. The index is at 633 nm, from ε∞ in a finite field, with that spectrum's dispersion.", "check_against_measurements": {"summary": "Against measurements on dense films and bulk glasses of oxides and oxynitrides, this method's mean error, and its root-mean-square error in a change, were: density 1% low and 5% (45 cases); Young's modulus 18% low and 21% (29 cases); index 1% high and 3% (34 cases); dielectric constant κ 3% low and 37% (76 cases); Tauc gap 13% low and 23% (31 cases, and 1 with no value). Over amorphous materials of all sorts, they were 1% high and 2% for 50 bond lengths, and 1% high and 13% for 53 coordination numbers. No formation energy or thermal conductivity was compared.", "properties": {"density": {"bar": "met", "least_change_taken_as_resolved": "12%"}, "Young's modulus": {"bar": "missed, with an error in a change of 21% (23% among films), against a bar of 11% and 64% for predicting no change", "least_change_taken_as_resolved": "26%"}, "refractive index": {"bar": "missed, with an error in a change of 4.1% among films, against a bar of 3.5% and 19% for predicting no change", "least_change_taken_as_resolved": "7%"}, "dielectric constant κ": {"bar": "missed, with an error in a change of 37% (45% among films), against a bar of 15% and 90% for predicting no change", "least_change_taken_as_resolved": "57%"}, "Tauc gap": {"bar": "missed, with an error in a change of 23%, against a bar of 9% and 39% for predicting no change", "least_change_taken_as_resolved": "26%"}, "mean bond length": {"bar": "missed, with an error in a change of 2.7% among films, against a bar of 2% and 22% for predicting no change", "least_change_taken_as_resolved": "4%"}, "mean coordination number": {"bar": "missed, with an error in a change of 13% (15% among films), against a bar of 10% and 69% for predicting no change", "least_change_taken_as_resolved": "17%"}}}, "atoms_in_the_cell": {"Al": 21, "N": 13, "O": 46, "Si": 6, "Zr": 11}, "density_g_per_cm3": 3.99, "youngs_modulus_gpa": 142.674, "mean_coordination": 4.974, "mean_bond_length_angstrom": 1.932, "formation_energy_ev_per_atom": -2.825, "static_dielectric_constant": 16.675, "refractive_index": 1.967, "tauc_gap_ev": 4.55, "bulk_modulus_gpa": 125.953, "shear_modulus_gpa": 54.406, "electronic_dielectric_constant": 3.754, "hse06_gap_between_levels_at_gamma_ev": 4.148, "failures": [], "structure_from_the_learned_potential": {"cubic_cell_side_angstrom": 10.368, "positions_angstrom": {"Al": [[2.619, 5.932, 4.543], [10.294, 4.363, 0.597], [1.821, 5.452, 7.337], [5.126, 8.259, 5.111], [3.346, 0.274, 4.071], [3.519, 2.833, 7.599], [5.569, 9.411, 1.991], [2.857, 4.284, 1.817], [4.6, 6.456, 3.189], [7.466, 1.176, 1.569], [5.78, 3.873, 2.199], [1.785, 2.731, 5.295], [0.242, 10.269, 4.707], [2.041, 2.376, 10.258], [1.111, 8.066, 3.229], [3.789, 5.235, 9.506], [6.947, 9.557, 9.987], [1.628, 6.954, 0.367], [7.504, 4.066, 10.196], [4.588, 0.304, 6.914], [1.298, 0.575, 7.461]], "N": [[5.264, 1.614, 8.109], [1.311, 6.679, 8.759], [6.939, 8.371, 5.604], [10.316, 6.166, 0.589], [3.386, 2.084, 4.531], [5.784, 5.695, 2.018], [6.791, 2.833, 0.993], [5.025, 3.736, 6.436], [1.274, 3.373, 1.31], [3.344, 3.43, 9.329], [3.62, 5.973, 7.747], [8.952, 7.108, 6.908], [4.44, 6.466, 5.166]], "O": [[8.314, 0.119, 0.397], [0.141, 6.431, 3.375], [6.398, 5.973, 6.96], [2.38, 3.845, 6.627], [6.328, 8.212, 0.697], [5.474, 8.118, 3.297], [1.832, 9.763, 3.637], [4.423, 9.117, 7.71], [6.982, 10.203, 2.801], [10.272, 4.72, 7.31], [0.595, 2.047, 6.539], [0.782, 0.641, 1.103], [7.077, 9.441, 8.287], [0.611, 9.746, 6.332], [8.027, 6.101, 4.734], [2.806, 5.63, 0.644], [7.728, 2.696, 6.92], [8.318, 7.295, 2.262], [3.098, 8.256, 0.097], [3.458, 4.903, 3.354], [8.673, 0.218, 5.254], [3.209, 1.055, 0.141], [9.319, 0.659, 8.11], [1.063, 4.123, 4.334], [1.415, 6.287, 5.774], [9.399, 8.528, 9.155], [5.145, 6.26, 9.823], [9.195, 4.544, 2.1], [2.956, 1.16, 7.118], [9.046, 3.509, 4.789], [5.834, 0.274, 0.554], [1.548, 9.712, 8.809], [0.728, 1.534, 4.19], [7.621, 5.845, 10.317], [4.066, 10.219, 2.482], [1.051, 8.32, 1.456], [6.366, 3.762, 8.892], [5.834, 1.411, 5.533], [8.584, 1.805, 2.855], [9.209, 3.761, 9.687], [4.25, 3.257, 1.499], [2.723, 7.265, 3.354], [0.808, 1.873, 9.083], [6.013, 3.185, 3.847], [9.92, 8.857, 3.858], [4.231, 9.758, 5.306]], "Si": [[4.888, 2.678, 4.964], [6.231, 6.509, 0.603], [9.484, 6.21, 2.079], [6.197, 2.894, 7.522], [7.486, 6.823, 6.106], [4.838, 5.572, 6.589]], "Zr": [[9.656, 6.574, 8.842], [7.918, 8.611, 3.718], [9.895, 5.414, 5.288], [2.441, 9.888, 1.269], [7.751, 1.954, 4.776], [9.674, 2.746, 7.812], [10.162, 10.316, 9.862], [4.991, 2.127, 10.187], [2.981, 8.135, 8.484], [10.303, 2.9, 3.041], [8.61, 9.282, 7.103]]}}, "structure_relaxed_by_dft": {"cubic_cell_side_angstrom": 10.34, "positions_angstrom": {"Al": [[2.505, 5.812, 4.466], [10.298, 4.337, 0.579], [1.805, 5.457, 7.316], [5.067, 8.227, 5.118], [3.307, 0.279, 4.063], [3.513, 2.828, 7.576], [5.54, 9.38, 2.003], [2.873, 4.26, 1.781], [4.55, 6.423, 3.187], [7.455, 1.15, 1.599], [5.778, 3.856, 2.199], [1.776, 2.749, 5.288], [0.211, 10.259, 4.72], [2.036, 2.305, 10.246], [1.077, 8.054, 3.209], [3.781, 5.209, 9.476], [6.937, 9.518, 9.984], [1.635, 6.952, 0.371], [7.513, 4.043, 10.184], [4.614, 0.3, 6.88], [1.334, 0.583, 7.471]], "N": [[5.289, 1.593, 8.086], [1.324, 6.679, 8.747], [6.878, 8.387, 5.618], [10.313, 6.14, 0.577], [3.362, 2.081, 4.522], [5.78, 5.679, 2.024], [6.801, 2.809, 1.006], [4.999, 3.719, 6.423], [1.291, 3.354, 1.317], [3.332, 3.405, 9.309], [3.609, 5.959, 7.733], [8.913, 7.063, 6.871], [4.385, 6.437, 5.138]], "O": [[8.309, 0.082, 0.436], [0.103, 6.422, 3.355], [6.372, 5.927, 6.907], [2.375, 3.851, 6.613], [6.288, 8.186, 0.703], [5.423, 8.086, 3.297], [1.795, 9.731, 3.648], [4.453, 9.066, 7.657], [6.955, 10.165, 2.822], [10.261, 4.735, 7.322], [0.604, 2.042, 6.52], [0.825, 0.695, 1.066], [7.062, 9.404, 8.287], [0.566, 9.745, 6.363], [7.985, 6.219, 4.645], [2.804, 5.614, 0.63], [7.705, 2.74, 6.871], [8.294, 7.299, 2.181], [3.128, 8.223, 0.13], [3.477, 4.855, 3.319], [8.661, 0.265, 5.276], [3.247, 1.016, 0.117], [9.218, 0.703, 8.138], [1.119, 4.18, 4.322], [1.396, 6.301, 5.761], [9.404, 8.503, 9.099], [5.15, 6.221, 9.788], [9.158, 4.526, 2.061], [2.979, 1.15, 7.112], [9.04, 3.567, 4.787], [5.835, 0.268, 0.577], [1.566, 9.659, 8.8], [0.72, 1.553, 4.183], [7.624, 5.826, 10.28], [4.043, 10.2, 2.488], [1.009, 8.329, 1.426], [6.372, 3.749, 8.883], [5.814, 1.386, 5.523], [8.581, 1.805, 2.863], [9.206, 3.697, 9.673], [4.266, 3.232, 1.482], [2.654, 7.185, 3.296], [0.853, 1.823, 9.01], [6.002, 3.17, 3.847], [9.858, 8.832, 3.881], [4.185, 9.731, 5.287]], "Si": [[4.866, 2.661, 4.953], [6.226, 6.484, 0.607], [9.443, 6.193, 2.04], [6.188, 2.892, 7.507], [7.429, 6.84, 6.083], [4.797, 5.558, 6.551]], "Zr": [[9.64, 6.544, 8.812], [7.864, 8.521, 3.711], [9.835, 5.472, 5.294], [2.446, 9.859, 1.252], [7.733, 1.979, 4.777], [9.644, 2.741, 7.781], [10.13, 10.287, 9.835], [5.012, 2.111, 10.153], [3.022, 8.098, 8.477], [10.285, 2.926, 3.03], [8.585, 9.274, 7.09]]}}, "run_times": ["melt and quench on the learned potential PET-MAD-S 1.6 (with VASP's single points, to correct its pressure), 6 runs (97 atoms): 2,854 to 3,010 s each on 4 vCPUs (Intel Xeon).", "r²SCAN+rVV10 relaxation in VASP, 6 runs (97 atoms): 163 to 582 s each on 16 vCPUs (AMD EPYC, Intel Xeon).", "r²SCAN response to a field in VASP, 4 runs (97 atoms): 814 to 1,372 s each on 16 vCPUs (AMD EPYC, Intel Xeon).", "r²SCAN+rVV10 force constants in VASP, 4 runs (97 atoms): 406 to 808 s each on 16 vCPUs (AMD EPYC).", "r²SCAN+rVV10 elastic constants in VASP, 6 runs (97 atoms): 509 to 1,161 s each on 16 vCPUs (AMD EPYC, Intel Xeon).", "HSE06 levels in VASP, 4 runs (97 atoms): 140 to 175 s each on 16 vCPUs (AMD EPYC, Intel Xeon).", "r²SCAN optical spectrum in VASP, 4 runs (97 atoms): 318 to 655 s each on 16 vCPUs (AMD EPYC, Intel Xeon)."]}